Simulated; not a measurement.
{"formula": "Zr4SiC3", "space_group": "P6_3/mmc", "property": "relaxed structure and formation energy", "method": {"name": "r²SCAN", "program": "dft", "known_error": "On alloys and other crystals with few anions or none in our tests, it missed measured formation enthalpies by 0.05 eV per atom and volumes by 1.5% on average. Its competing phases and elements may have used any of our builds. Put on one zero, their energies agreed within 0.13 meV per atom in nine of ten, but about one magnetic run in fifty ended in another state."}, "notes": ["A learned potential took the relaxation's first steps, and DFT finished it. No distortion of lower symmetry was looked for, except any that an order of spins or orbitals brings, so the crystal may be unstable against one.", "The hull is built from a list of measured and predicted phases of these elements, in the same method. Most of those were relaxed by a learned potential and then loosely by DFT, which in a few left the potential's cell as it was.", "In our tests the cohesive energies of 22 transition metals missed by 0.4 eV per atom on average, and a compound carries its elements' errors in proportion.", "The states at the Fermi level are averaged over about 0.1 eV.", "A label such as Zr1 counts that element's sites, in the structure's order.", "The formation energy is relative to ω-Zr (lower in r²SCAN than its usual form), diamond Si and graphite.", "Our list of phases has no other structure of this formula, so none was compared."], "values": {"formation_energy_eV_per_atom": -0.943, "energy_above_hull_meV_per_atom": 54, "cohesive_energy_eV_per_atom": 7.23, "band_gap_eV": 0.0, "states_at_fermi_level_per_eV_per_atom": 0.24, "unenhanced_sommerfeld_coefficient_mJ_per_K2_per_mol_of_atoms": 0.57, "density_g_per_cm3": 6.06, "volume_Å3_per_atom": 14.68, "magnetic_order": "none", "dimensions_of_bonding": 3, "is_polar": false, "nearest_neighbours_Å": {"Zr–C": 2.27, "Zr–Si": 2.85}, "neighbours": {"Zr1": "3 C at 2.27 Å, 3 Si at 2.85 Å and 9 Zr (3 at 3.28 and 6 at 3.35 Å)", "Zr2": "6 C (3 at 2.34 and 3 at 2.41 Å) and 12 Zr (3 at 3.27, 3 at 3.28 and 6 at 3.35 Å) [ZrC₆ octahedron]", "Si": "6 Zr at 2.85 Å [distorted trigonal prism]", "C1": "6 Zr at 2.34 Å", "C2": "6 Zr (3 at 2.27 and 3 at 2.41 Å)"}, "shortest_distances_of_other_pairs_Å": {"Si–Si": 3.35}, "lowest_mixture_of_other_formulas": [{"formula": "ZrC", "space_group": "Fm-3m", "share_of_atoms": 0.75, "formation_energy_eV_per_atom": -1.003, "structure_is_from": "the Materials Project"}, {"formula": "ZrSi", "space_group": "Cmcm", "share_of_atoms": 0.25, "formation_energy_eV_per_atom": -0.98, "structure_is_from": "the Materials Project"}], "energy_above_that_mixture_meV_per_atom": 54}, "structure": {"cell": {"a": 3.348, "c": 24.207}, "sites": [["Zr", "4e", 0, 0, 0.1638], ["Zr", "4f", "1/3", "2/3", 0.0545], ["Si", "2c", "1/3", "2/3", 0.25], ["C", "2a", 0, 0, 0], ["C", "4f", "1/3", "2/3", 0.6143]], "relaxed_in": "r²SCAN", "before_relaxation": {"source": "a calculated one from the Open Quantum Materials Database", "space_group": "P6_3/mmc", "cell": {"a": 3.351, "c": 24.263}, "sites": [["Zr", "4e", 0, 0, 0.1638], ["Zr", "4f", "1/3", "2/3", 0.0546], ["Si", "2c", "1/3", "2/3", 0.25], ["C", "2a", 0, 0, 0], ["C", "4f", "1/3", "2/3", 0.6142]]}}, "notes_on_the_results": {"notes": ["Through its 3 C, Zr1 shares edges with 3 Zr, and corners with 9 Zr (Zr–C–Zr 95 to 175°). Through its 6 C, Zr2 shares edges with 12 Zr, and corners with 6 Zr (Zr–C–Zr 175 to 180°). That count leaves out Si.", "No lower state came from starting with parallel spins.", "Its electrons could fill whole bands, but these overlap the next by at least 1.46 eV."]}, "run_times": {"relaxation_and_ground_state": ["The learned potential PET-MAD, first guess at the structure, which DFT may not use (16 atoms): 11 s on 4 vCPUs (AMD EPYC).", "r²SCAN single point, 5 runs (16 atoms): from 10 s (49 k-points, spin-polarised) to 21 s (242 k-points, spin-polarised, light settings) on 4 vCPUs (AMD EPYC), summing to 79 s.", "r²SCAN relaxation (16 atoms, 242 k-points, 6 steps): 11 s on 16 vCPUs (AMD EPYC).", "r²SCAN single point with band energies (16 atoms, 288 k-points, bands at 106 k-points): 11 s on 16 vCPUs (AMD EPYC).", "Together these used 12 vCPU-minutes."]}}